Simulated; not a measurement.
{"title": "A matched pair for the selective deposition of Ru: RuO₄, with BuPO₃H₂ as the inhibitor, on Ru(0001) and on SiOCH", "precursor": "RuO₄ [ruthenium tetroxide]", "inhibitor": "BuPO₃H₂ [butylphosphonic acid]", "co-reactant": "H₂ [hydrogen]", "series": ["Selective deposition: each precursor, after BuPO₃H₂ [butylphosphonic acid], on two surfaces. The first is bare Ru(0001), and the second is methylated amorphous SiO₂ (a model of SiOCH), with 2.8 Si–CH₃ and 1.4 OH per nm²", "Selective deposition: RuO₄ [ruthenium tetroxide], after each inhibitor, on two surfaces. The first is bare Ru(0001), and the second is methylated amorphous SiO₂ (a model of SiOCH), with 2.8 Si–CH₃ and 1.4 OH per nm²"], "method": "Plane-wave PAW DFT, on periodic slabs. Learned potentials quenched any glass and proposed the poses and paths, and r²SCAN+rVV10 refined the lowest, so it gives the structures, bond lengths and charges. The other functionals' energies are single points on those structures, with hybrids only where the slab has a gap. A lower pose or path may exist, and only a few sorts of first reaction were searched. On a layer those were up to three sorts at what is left of the surface, and one attack on the inhibitor.", "known_errors": "Such calculations failed our test of whether they predict a measured selectivity. A kinetic rule, which we fixed beforehand, turned their energies into a call of growth on one surface, on the other, or with no selectivity. It was right for 22 of 50 published cases (44%), where always saying “no selectivity” is right for 25. Of the 25 selective cases it got 6 and had 3 backwards, and it called 9 of the other 25 selective. Where all the functionals agreed it was right for 19 of 38. On 24 further cases it got 11, as does that same guess. This tests the slabs, the energies and that rule together, and says nothing of any one energy's accuracy. The simpler comparisons of rates that are given here weren't tested themselves, and neither they nor the methods' agreement should be read as a forecast of whether or where a film grows. Each surface is one small, ideal patch, which is taken to stay as it is. A rate is that of the most reactive site that was found, however scarce, so a face with few such sites can seem as reactive as one with many. Steps, grain boundaries, dirt, later reactions, the precursor's decomposition in the gas and the growth of nuclei are left out, so a ratio of first steps' rates isn't a film's selectivity. This method's transition states missed our check against measurements: r²SCAN+rVV10 put 18 of 19, mostly of small molecules on silicon and metals, lower against the gas than experiments do, and was off by 0.38 eV on average (76% of their mean size, or 3.7 decades in a rate at 250 °C), and rev-vdW-DF2 by 0.30 eV (59%). A second check judged r²SCAN+rVV10's mean errors by pass marks that we fixed beforehand. Its measurements are mostly of small molecules, and its desorptions mostly of weakly bound ones, near 200 K. The 55 free-energy barriers to desorption from metals were 22% off, mostly too high, which passes, but is no better than guessing one value for all (rev-vdW-DF2 was 30% off, mostly too low, and misses). Without Au and Ag r²SCAN+rVV10's error is 32%, which would miss. The 31 on bare oxides and graphite were 18% off, which passes (rev-vdW-DF2 was 29% off, and misses). The 20 prefactors of desorption were 1.5 decades off, mostly too high, which only just passes, but is no better than guessing one value for all. The 16 free-energy barriers to a first reaction on metals were 26% off, mostly too low, which misses (rev-vdW-DF2 was 26% off, mostly too low, and misses). The 14 free-energy barriers to a layer's decomposition on metals were 51% off, mostly too high, which misses, and is no better than guessing one value for all (rev-vdW-DF2 was 50% off, and misses). The worst was four times too high, in a perfect layer that left its fragments no free site, and 3 more layers gave no value. The 10 chances that a precursor reacts at a collision were 4.2 decades off, too high in 8, which misses, and is no better than guessing one value for all (rev-vdW-DF2 was 4.0 decades off, too high in 8, and misses). About half of those references are our estimates from the dose that saturates a face, whereas the calculation is for its best site. The 12 chances that H₂ or CH₄ reacts at a collision with a metal were 1.6 decades off, too high in 12, which passes (rev-vdW-DF2 was 1.0 decades off, too high in 10, and passes). The 43 full layers' densities were 27% off, which misses. On metals the outcome was right for 42 of 43 molecules that react on heating, and 18 of 27 that leave whole, which misses. Another 5 of its slowest cases hadn't ended. No rate was checked for a precursor of Mo, Ru or Hf, on a native oxide, or for any precursor on a layer. The SiOCH slab may not be in its lowest form. ", "definitions": "Energies are electronic ones, in eV, with no zero-point term. A binding energy, a top and a reaction energy count from the surface and the molecule apart, and are negative where they lie lower. A reaction's top is its highest saddle, or what stands in for one, and its products may lie higher still. Its barrier is that top above the whole molecule's bound state, as it's given. No barrier was searched between that state and the gas or a path's start, so the desorption barrier is taken as the binding's size. A reaction's values are those of the site where its path was followed, and its product may lie lower at another. A table of the fastest reaction's rates takes each method's own fastest at each temperature. But on a layer each reaction's way in from the gas was followed too, and gives the top where it's the harder step. A layer's loss counts from the intact layer, with any co-reactant apart. It's that of one of the better-held molecules, so a weaker one may go sooner, and the last ones later. A method that has no value for it is given r²SCAN+rVV10's in the fates. Those and the uptakes are a freshly dosed layer's, before any co-reactant. A star marks what is bound to the surface, and ·H a molecule or ligand that has taken up a hydrogen.", "rates": {"about": "Rates are by transition-state theory, from each named method's energies on r²SCAN+rVV10's structures, with a value for each temperature. The spread is the range of the methods' logarithms. rev-vdW-DF2 and optB88-vdW are close kin, so their agreement shows little. Gases are ideal, with their translation, rigid rotation, symmetry number and spin. Calculated vibrations are r²SCAN+rVV10's harmonic ones, of the whole molecule and of the surface's light atoms that it engages. A small imaginary one counts as real, and any under 50 cm⁻¹ is raised to that. Vibrations from the clean face are r²SCAN+rVV10's harmonic ones for the same sort of state without the inhibitor, so they leave out any entropy that crowding takes. Estimated vibrations come from a rule of ours, which turns a gas's rigid motions into soft vibrations and is fitted to calculated ones, so their prefactors are only typical ones. On 919 calculated states, most of them outside that fit, it misses the free energy's thermal part by 12% on average (about 13-fold in a rate at 280 °C), and by far more with bulky ligands, so it's shifted to match a like calculated state where there is one. Every site is taken to cover 0.2 nm², to match the calculated one, to ignore its neighbours and to trap each molecule that strikes it while it's empty. Desorption follows from that by detailed balance. “At once” marks a constant over kT/h, about 10¹³ s⁻¹, where this theory fails and no spread is given. A reaction's rate is how fast an unreacted site is converted for good, if that were its only reaction. A product can fall back until its by-product leaves, or until a further step uses it up, which is assumed to take a second. Only the time that a site spends unreacted is counted, unless a reaction's note says otherwise, so a rate can exceed that step's. A layer's group that leaves as a molecule counts as lost only once it's in the gas. An H atom that splits off an arriving molecule on a metal is assumed not to return. The rate includes the wait for a molecule, so it can't exceed the collisions, and methods that all reach that limit may still differ on the barrier. Tunnelling, other conformers and a weakly bound molecule's free gliding are left out, so the spread isn't the whole error. These are single steps on an ideal face, and not rates of growth.", "celsius": [150, 250, 350], "pressures_Pa": {"precursor": 10, "inhibitor": 100, "co-reactant": 100}}, "surfaces": {"Ru(0001)": {"is": "bare Ru(0001)", "work_function_eV": {"r²SCAN+rVV10": 5.15}}, "SiOCH": {"is": "methylated amorphous SiO₂ (a model of SiOCH), with 2.8 Si–CH₃ and 1.4 OH per nm²", "note": "This is one patch of 1.5 nm² of one glass, whose sites differ from each other and from other patches'. It has strained small rings, and hollows about 5 Å deep. Its methyls are all on top, where a real low-k film also has them inside, and often pores.", "slab's_band_edges_from_the_vacuum_eV": {"r²SCAN+rVV10": {"highest_filled": -7.73, "lowest_empty": -1.43}, "HSE06-D3(BJ)": {"highest_filled": -8.57, "lowest_empty": -1.24}}}}, "precursor_on_the_clean_surfaces": {"Ru(0001)": {"cell": "1.01 nm², 64 atoms before the gas, 3×3 k-points and 540 eV", "doubts": ["Some of these results are doubtful; see the notes after them."], "whole_molecule": {"held_by": "9 bonds between its O and the face's Ru and 1 bond between its Ru and the face's Ru", "shortest_distances_Å": {"its O to the face's Ru": 2.13, "its Ru to the face's Ru": 2.78}, "its_most_stretched_bond": "Ru–O, by 17%", "bader_charge_of_the_bound_molecule_e": -1.9, "binding_energy_eV": {"r²SCAN+rVV10": -4.76, "rev-vdW-DF2": -4.09, "optB88-vdW": -4.15, "spread": "0.67 eV (14%)"}, "vibrations": "calculated", "desorption": {"log10_prefactor_per_second_at_250_C": 16.8, "log10_rate_constant_per_second": {"r²SCAN+rVV10": [-39.2, -28.5, -21.2], "rev-vdW-DF2": [-31.1, -21.9, -15.7], "optB88-vdW": [-31.9, -22.5, -16.2], "spread": [8.1, 6.6, 5.5]}}}, "fastest_reaction_by_r²SCAN+rVV10_at_250_C": {"equation": "RuO₄ → RuO₃* + O*", "doubts": ["Some of these results are doubtful; see the notes after them."], "sort": "scission of its Ru–O bond", "lengths_at_its_top_Å": {"Ru–O, parting": 2.31}, "bader_charge_of_the_gas's_atoms_at_its_end_e": -2.4, "reaction_energy_eV": {"r²SCAN+rVV10": -5.64, "rev-vdW-DF2": -4.83, "optB88-vdW": -4.86, "spread": "0.81 eV (14%)"}, "vibrations": "calculated", "notes_on_the_results": {"doubts": ["One of its bonds parts where no saddle was located, so its saddle is that of another stage.", "Its reaction energy is that of a lower form of the product, to which no way was calculated."]}}, "notes_on_the_results": {"doubts": ["The search for poses also met a reacted state (RuO₄ → RuO₂* + O* + O*) at about -6.7 eV in r²SCAN+rVV10, below the bound molecule and every product on the surface that is given. No path to it is given, so the molecule may be held more firmly than these values and rates suggest.", "One of its paths starts from a minimum at about -5.3 eV in r²SCAN+rVV10, which lies below the bound molecule but wasn't counted as whole. A molecule that settles there is held more firmly, and may face higher barriers, than is given."]}}, "SiOCH": {"cell": "1.45 nm², 109 atoms before the gas, 1×1 k-points and 540 eV", "doubts": ["Some of these results are doubtful; see the notes after them."], "whole_molecule": {"held_by": "1 hydrogen bond between its O and the face's H", "shortest_distances_Å": {"its O to the face's H": 2.04}, "bader_charge_of_the_bound_molecule_e": -0.03, "binding_energy_eV": {"r²SCAN+rVV10": -0.6, "rev-vdW-DF2": -0.48, "optB88-vdW": -0.69, "HSE06-D3(BJ)": -0.7, "ωB97M-V": -0.58, "spread": "0.22 eV (37%)"}, "vibrations": "calculated", "desorption": {"log10_prefactor_per_second_at_250_C": 15.4, "log10_rate_constant_per_second": {"r²SCAN+rVV10": [9.5, 10.7, 11.4], "rev-vdW-DF2": [11.0, 11.9, 12.5], "optB88-vdW": [8.5, 9.8, 10.7], "HSE06-D3(BJ)": [8.4, 9.8, 10.6], "ωB97M-V": [9.8, 10.9, 11.6], "spread": [2.6, 2.1, 1.9]}}}, "fastest_reaction_by_r²SCAN+rVV10_at_250_C": {"equation": "C–H* + RuO₄ → C–(RuO₄·H)*", "doubts": ["Some of these results are doubtful; see the notes after them."], "sort": "addition of the face's C–H to two of its oxo ligands", "lengths_at_its_top_Å": {"C–H, parting": 1.49, "H–O, forming": 1.12, "O–C, forming": 2.27}, "bader_charge_of_the_gas's_atoms_at_its_end_e": -1.21, "reaction_energy_eV": {"r²SCAN+rVV10": -1.36, "rev-vdW-DF2": -1.07, "optB88-vdW": -1.23, "HSE06-D3(BJ)": -2.16, "ωB97M-V": -2.54, "spread": "1.47 eV (108%)"}, "vibrations": "calculated", "log10_prefactor_per_second_at_250_C": 11.5, "notes_on_the_results": {"doubts": ["Its reaction energy is that of a lower form of the product, to which no way was calculated."]}}, "other_reactions": [{"equation": "O–H* + RuO₄ → O–RuO₃(OH)*", "r²SCAN+rVV10": {"reaction_energy_eV": 0.54}, "notes_on_the_results": {"doubts": ["At 250 °C its product mostly falls back."]}}], "notes_on_the_results": {"doubts": ["The search for poses also met a reacted state at about -1.7 eV in r²SCAN+rVV10, below the bound molecule and every product on the surface that is given. No path to it is given, so the molecule may be held more firmly than these values and rates suggest."]}}}, "inhibitor_on_the_clean_surfaces": {"Ru(0001)": {"cell": "1.01 nm², 64 atoms before the gas, 3×3 k-points and 540 eV", "whole_molecule": {"held_by": "1 bond between its O and the face's Ru", "shortest_distances_Å": {"its O to the face's Ru": 2.14}, "bader_charge_of_the_bound_molecule_e": -0.06, "binding_energy_eV": {"r²SCAN+rVV10": -1.78, "rev-vdW-DF2": -1.46, "optB88-vdW": -1.57, "spread": "0.32 eV (18%)"}, "vibrations": "calculated", "desorption": {"log10_prefactor_per_second_at_250_C": 18.9, "log10_rate_constant_per_second": {"r²SCAN+rVV10": [-2.1, 2.0, 4.7], "rev-vdW-DF2": [5.1, 7.3], "optB88-vdW": [0.4, 4.0, 6.4]}}}, "fastest_reaction_by_r²SCAN+rVV10_at_250_C": {"equation": "BuPO₃H₂ → O₂P(OH)Bu* + H*, by O–H scission", "sort": "scission of its O–H bond", "lengths_at_its_top_Å": {"O–H, parting": 1.25}, "bader_charge_of_the_gas's_atoms_at_its_end_e": -0.94, "vibrations": "calculated", "log10_prefactor_per_second_at_250_C": 12.6}, "other_reactions": [{"equation": "BuPO₃H₂ → C₄H₁₀O₃P* + H*, by C–H scission", "doubts": ["Some of these results are doubtful; see the notes after them."], "notes_on_the_results": {"doubts": ["On its path the molecule comes near its periodic image, so the values include that contact.", "Its reaction energy is that of a lower form of the product, to which no way was calculated."]}}]}, "SiOCH": {"cell": "1.45 nm², 109 atoms before the gas, 1×1 k-points and 540 eV", "whole_molecule": {"held_by": "1 hydrogen bond between its O and the face's H and 2 hydrogen bonds between its H and the face's O", "shortest_distances_Å": {"its O to the face's H": 1.67, "its H to the face's O": 1.85}, "bader_charge_of_the_bound_molecule_e": 0.0, "binding_energy_eV": {"r²SCAN+rVV10": -1.29, "rev-vdW-DF2": -1.19, "optB88-vdW": -1.42, "HSE06-D3(BJ)": -1.35, "ωB97M-V": -1.29, "spread": "0.23 eV (18%)"}, "vibrations": "calculated", "desorption": {"log10_prefactor_per_second_at_250_C": 19.5, "log10_rate_constant_per_second": {"r²SCAN+rVV10": [5.1, 7.9, 9.7], "rev-vdW-DF2": [6.4, 8.9, 10.6], "optB88-vdW": [3.6, 6.6, 8.7], "HSE06-D3(BJ)": [4.4, 7.3, 9.3], "ωB97M-V": [5.1, 7.9, 9.7], "spread": [2.8, 2.3, 1.9]}}}, "fastest_reaction_by_r²SCAN+rVV10_at_250_C": {"equation": "OH* + BuPO₃H₂ → O₂P(OH)Bu* + H₂O", "sort": "condensation of its O–H with the face's O–H group", "lengths_at_its_top_Å": {"O–H, parting": 1.62, "Si–O, parting": 2.16, "H–O, forming": 1.0, "Si–O, forming": 1.68}, "reaction_energy_with_the_by_product_in_the_gas_eV": {"r²SCAN+rVV10": -0.32, "rev-vdW-DF2": -0.29, "optB88-vdW": -0.45, "HSE06-D3(BJ)": -0.42, "ωB97M-V": -0.37, "spread": "0.16 eV (50%)"}, "the_same_with_the_product_settled_to_a_lower_form_which_the_rates_do_not_use_eV": {"r²SCAN+rVV10": -0.58, "rev-vdW-DF2": -0.48, "optB88-vdW": -0.74, "HSE06-D3(BJ)": -0.67, "ωB97M-V": -0.69, "spread": "0.26 eV (45%)"}, "desorption_barrier_of_the_by_product_eV": {"r²SCAN+rVV10": 0.53, "rev-vdW-DF2": 0.46, "optB88-vdW": 0.53, "HSE06-D3(BJ)": 0.48, "ωB97M-V": 0.5, "spread": "0.07 eV (13%)"}, "vibrations": "calculated", "log10_prefactor_per_second_at_250_C": 11.7}, "other_reactions": [{"equation": "BuPO₃H₂ → O₂P(OH)Bu* + H*, by O–H scission, opening one of the face's Si–O bonds", "notes_on_the_results": {"doubts": ["At 250 °C its product mostly falls back.", "A path with a saddle 0.29 eV lower was passed over, for its poorer product or its other stages."]}}]}}, "inhibitor_layers": {"Ru(0001)": {"form": "a layer of PC₄H₁₀O₃ from BuPO₃H₂, held by O–Ru bonds (BuPO₃H₂ → PC₄H₁₀O₃* + ½ H₂)", "molecules_in_the_cell": 9, "molecules_per_nm2": 5.7, "height_Å": 8.9, "bonds_to_the_face": {"O–Ru": {"for_each_molecule": 2.3, "mean_Å": 2.16}}, "share_of_the_face_hidden_from_above": 1.0, "widest_opening_from_above_Å": 0.0, "widest_opening_with_one_missing_Å": 2.2, "energy_of_adding_the_first_eV": {"r²SCAN+rVV10": -2.27, "rev-vdW-DF2": -1.89, "optB88-vdW": -2.03, "spread": "0.38 eV (17%)"}, "loss_by_heat": {"equation": "2 PC₄H₁₀O₃* → P₂C₈H₁₈O₅* + H₂O*", "doubts": ["An acid's layer on a metal may also decompose by C–H scission, which wasn't searched, and so may go far sooner than this.", "Some of these results are doubtful; see the notes after them."], "vibrations": "calculated and estimated", "notes_on_the_results": {"doubts": ["By r²SCAN+rVV10 at 250 °C its product mostly falls back, so its rate of crossing is an upper limit on its decomposing by this path.", "Bonds other than its own changed too, and the energies include that.", "In 2 PC₄H₁₀O₃* → P₂C₈H₁₈O₅* + H₂O* nothing was followed to the gas. Its products lie where the path ended, which may be far above their lowest places. So the molecule may decompose nearly as fast as it crosses that top."]}}}, "SiOCH": {"form": "a layer of PC₄H₁₀O₃ from BuPO₃H₂, held by O–Si bonds, in place of some of the face's OH (BuPO₃H₂ + OH* → PC₄H₁₀O₃* + H₂O)", "doubts": ["Some of these results are doubtful; see the notes after them."], "molecules_in_the_cell": 1, "molecules_per_nm2": 0.7, "height_Å": 2.3, "bonds_to_the_face": {"O–Si": {"for_each_molecule": 1.0, "mean_Å": 1.64}}, "share_of_the_face_hidden_from_above": 0.27, "widest_opening_from_above_Å": 8.3, "face's_protons_left_in_the_cell": {"O–H": 1}, "energy_of_adding_the_first_eV": {"r²SCAN+rVV10": -0.58, "rev-vdW-DF2": -0.48, "optB88-vdW": -0.73, "HSE06-D3(BJ)": -0.67, "ωB97M-V": -0.69, "spread": "0.25 eV (43%)"}, "loss_by_H₂": {"equation": "C₄H₁₀O₃P* + H₂ → BuPO₃H₂ + H*", "reaction_energy_with_the_by_product_in_the_gas_eV": {"r²SCAN+rVV10": 1.68, "rev-vdW-DF2": 1.48, "optB88-vdW": 1.78, "HSE06-D3(BJ)": 1.64, "ωB97M-V": 1.73, "spread": "0.30 eV (18%)"}, "vibrations": "calculated", "log10_rate_per_molecule_per_second": {"r²SCAN+rVV10": [-16.1, -12.4, -9.9], "rev-vdW-DF2": [-15.3, -11.8, -9.4], "optB88-vdW": [-17.2, -13.3, -10.7], "HSE06-D3(BJ)": [-16.0, -12.4, -9.9], "ωB97M-V": [-18.9, -14.7, -11.9], "spread": [3.6, 2.9, 2.5]}}, "notes_on_the_results": {"doubts": ["The layer that we call full hides 27% of the face, not counting the face's own groups, and has an opening 8.3 Å wide. Molecules in another form might fill that."]}}}, "precursor_on_a_full_layer": {"Ru(0001)": {"doubts": ["Some of these results are doubtful; see the notes after them."], "whole_molecule": {"held_by": "the charge that it has traded with the surface, with no bond or hydrogen bond, going by distances", "shortest_distances_Å": {"its O to an inhibitor's H": 2.33}, "height_of_its_Ru_above_the_undisturbed_layer's_highest_heavy_atom_Å": 0.5, "bader_charge_of_the_bound_molecule_e": -0.61, "binding_energy_eV": {"r²SCAN+rVV10": -1.14, "rev-vdW-DF2": -1.0, "optB88-vdW": -1.17, "spread": "0.17 eV (15%)"}, "vibrations": "estimated", "desorption": {"log10_prefactor_per_second_at_250_C": 15.4, "log10_rate_constant_per_second": {"r²SCAN+rVV10": [3.1, 5.5, 7.1], "rev-vdW-DF2": [4.8, 6.9, 8.2], "optB88-vdW": [2.7, 5.2, 6.8], "spread": [2.1, 1.7, 1.4]}}}, "fastest_reaction_by_r²SCAN+rVV10_at_250_C": {"equation": "[C₄H₈O₃P]H* + RuO₄ → [C₄H₈O₃P]ORuO₂(OH)*, where the inhibitor's group is in square brackets", "sort": "an attack at a C–H bond of the inhibitor's, whose carbon is bonded to C", "lengths_at_its_top_Å": {"C–H, parting": 1.58, "H–O, forming": 1.06, "C–O, forming": 2.67}, "vibrations": "estimated", "log10_prefactor_per_second_at_250_C": 10.9, "notes_on_the_results": {"doubts": ["The search met a form of the layer that lies 0.36 eV below the one that it was given, and its energies count from that."]}}, "other_reactions": [{"doubts": ["Some of these results are doubtful; see the notes after them."], "notes_on_the_results": {"doubts": ["Its top is a constrained structure, and no saddle.", "Its top is a structure with the whole precursor held where its way in between the inhibitors was hardest in the learned potential. That top, and so the barrier, are those of getting in between the inhibitors, and not of the change in bonds.", "The search met a form of the layer that lies 0.36 eV below the one that it was given, and its energies count from that.", "The search moved inhibitors by up to 2.4 Å across the face, and the energies include that. No barrier to those moves was calculated, so the layer may block more than this shows.", "Other bonds changed too, or an inhibitor was pushed up, and the energies include that."]}}], "notes_on_the_results": {"doubts": ["The bound precursor is partly or wholly an ion, with no bond to the face or the layer. Such ions repel, so this binding holds only for about one to a cell, and doesn't show that they would fill the sites. No hybrid checked that transfer of charge, which semilocal functionals tend to overstate.", "The search met a form of the layer that lies 0.36 eV below the one that it was given, and its energies count from that."]}}, "SiOCH": {"cell": "1.45 nm², with 125 atoms in the slab and its layer, 1×1 k-points and a cutoff of 540 eV", "not_searched": ["The clean face's reaction O–H* + RuO₄ → O–RuO₃(OH)* wasn't searched here."], "whole_molecule": {"held_by": "hydrogen bonding of its O to an inhibitor's H", "shortest_distances_Å": {"its O to an inhibitor's H": 2.05}, "height_of_its_Ru_above_the_undisturbed_layer's_highest_heavy_atom_Å": 0.1, "bader_charge_of_the_bound_molecule_e": -0.03, "binding_energy_eV": {"r²SCAN+rVV10": -0.43, "rev-vdW-DF2": -0.32, "optB88-vdW": -0.48, "HSE06-D3(BJ)": -0.48, "ωB97M-V": -0.4, "spread": "0.16 eV (37%)"}, "vibrations": "estimated", "desorption": {"log10_prefactor_per_second_at_250_C": 15.4, "log10_rate_constant_per_second": {"r²SCAN+rVV10": [11.6, 12.4, 12.8], "rev-vdW-DF2": [12.9, "at once", "at once"], "optB88-vdW": [11.0, 11.8, 12.4], "HSE06-D3(BJ)": [11.1, 11.9, 12.4], "ωB97M-V": [12.0, 12.6, 13.1], "spread": [1.9, null, null]}}}, "fastest_reaction_by_r²SCAN+rVV10_at_250_C": {"equation": "[C₄H₉O₃P]H* + RuO₄ → [C₄H₉O₃P]ORuO₂(OH)*, where the inhibitor's group is in square brackets", "sort": "an attack at a C–H bond of the inhibitor's, whose carbon is bonded to C", "lengths_at_its_top_Å": {"C–H, parting": 1.39, "H–O, forming": 1.19, "C–O, forming": 2.51}, "vibrations": "calculated and estimated", "log10_prefactor_per_second_at_250_C": 12.4}, "other_reactions": [{"equation": "C–H* + RuO₄ → C–(RuO₄·H)*"}]}}, "precursor_on_a_layer_with_one_molecule_missing": {"Ru(0001)": {"doubts": ["Some of these results are doubtful; see the notes after them."], "not_searched": ["No further reaction was searched, since in the learned potential the precursor reacts freely with the face itself."], "whole_molecule": {"held_by": "the charge that it has traded with the surface, with no bond or hydrogen bond, going by distances", "shortest_distances_Å": {"its O to an inhibitor's H": 2.32}, "height_of_its_Ru_above_the_undisturbed_layer's_highest_heavy_atom_Å": -0.3, "bader_charge_of_the_bound_molecule_e": -0.65, "binding_energy_eV": {"r²SCAN+rVV10": -1.42, "rev-vdW-DF2": -1.19, "optB88-vdW": -1.4, "spread": "0.23 eV (16%)"}, "vibrations": "estimated", "desorption": {"log10_prefactor_per_second_at_250_C": 15.4, "log10_rate_constant_per_second": {"rev-vdW-DF2": [1.2, 5.8], "optB88-vdW": [-1.2, 2.0, 4.1]}}}, "notes_on_the_results": {"doubts": ["The whole precursor binds more strongly once it has entered between the inhibitors, which is listed as a reaction.", "The bound precursor is partly or wholly an ion, with no bond to the face or the layer. Such ions repel, so this binding holds only for about one to a cell, and doesn't show that they would fill the sites. No hybrid checked that transfer of charge, which semilocal functionals tend to overstate.", "The search met a form of the layer that lies 0.59 eV below the one that it was given, and its energies count from that."]}}, "SiOCH": "The cell holds one molecule, so this is the clean surface."}, "comparison": {"about": "These are calculated steps on ideal slabs, and no forecast of whether or where a film grows, even where the methods agree. A rule that we built on such steps called 22 of 50 published cases of selective deposition rightly (44%), where always saying “no selectivity” gets 25. What follows comes from the same states as the rates above. The precursor's uptake is how often an empty site gains it for at least a second. Where the bound molecule stays that long, every collision is assumed to count, less any that a calculated saddle before that state turns back. Otherwise it's the collisions times the chance of its likeliest reaction that leaves its central atom there. It has a range where a product can fall back or carry that atom off, or where the whole molecule, if it ignored its neighbours, would fill most sites but leaves within a second, as the further step that uses that state up takes a second or no time. Where r²SCAN+rVV10 has a by-product leave within that second, its calculated exit is the further step, and gives no range. By our own criterion the inhibitor stays where a lone molecule takes the layer's form within 100 s at 100 Pa, and then can't return to the gas within a second. A form that loses an H to a metal, or an acidic one to a bare metallic nitride's N or a metal's adsorbed O (whose hop to the metal is assumed), stays instead unless it's over 0.2 eV uphill in free energy, with that H adsorbed or gone as H₂ at 0.1 Pa, and always where we lack the H's energy. The layer is then taken to be complete, unless heat removes one of its molecules, or takes one over the top of a scission on a metal (other than a β hydrogen's), within a second, which may only thin it, and the precursor then has no rate. Nor has it where a form that wouldn't last crosses such a top, or loses one of two fragments other than H, sooner than it returns to the gas. Otherwise, where no form stays the surface is taken to be clean, though a few molecules may still break there, and where only another form does, whose layer wasn't calculated, the precursor has no rate. A layer is full by our own cut-off on what a further molecule gains, and a missing molecule's site is as it was before the inhibitor came. Further bonds, cross-links and reactions of a molecule's leftover ligands are left out, and only a few sorts of loss were searched. A form that has given off a by-product is assumed not to return, though on a hydroxylated oxide it might, by taking a neighbouring OH's proton.", "the_inhibitor's_fate": {"Ru(0001)": {"note": "These leave out a possible way of decomposing, which wasn't searched.", "rev-vdW-DF2": ["stays", "stays", "thins or decomposes"], "optB88-vdW": ["stays", "stays", "thins or decomposes"]}, "SiOCH": {"note": "These leave out its decomposition, which has no calculated rate.", "r²SCAN+rVV10": ["stays", "stays", "stays"], "rev-vdW-DF2": ["stays", "stays", "stays"], "optB88-vdW": ["stays", "stays", "stays"], "HSE06-D3(BJ)": ["stays", "stays", "stays"], "ωB97M-V": ["stays", "stays", "stays"]}}, "log10_of_the_precursor's_uptake_on_Ru(0001)_over_that_on_SiOCH": {"without the inhibitor": {"r²SCAN+rVV10": [13.2, 11.5], "rev-vdW-DF2": [13.8, 11.9, 10.6], "optB88-vdW": [12.0, 10.5, 9.5]}}, "at_250_C": {"the inhibitor": "By r²SCAN+rVV10, on Ru(0001) the inhibitor stays, and on SiOCH it stays. On Ru(0001) the layer may decompose far sooner than calculated, by a scission that wasn't searched. On Ru(0001) no rate is given for the layer's loss by H₂. On SiOCH the layer that we call full hides only 27% of the face, not counting any groups of the face's own. On SiOCH no rate is given for the layer's loss by heat. The film's own surface is like Ru(0001), so in this model further doses of the inhibitor would fare on the film as they do there.", "without the inhibitor": "By r²SCAN+rVV10, on Ru(0001) the precursor binds by 4.8 eV and stays, and is assumed to be taken up at every collision, which is an upper limit, as any barrier on its way in is left out. On SiOCH the precursor is taken up by reacting (C–H* + RuO₄ → C–(RuO₄·H)*), at about 10^-7 s⁻¹. On SiOCH a reaction whose path wasn't found could be faster. Its calculated uptake is at least tenfold faster on Ru(0001) by all 3 methods."}}, "run_times": {"about": "Measured hours of all the calculations that this pair draws on, most of which other records share. A card is a GPU.", "programs": ["dft", "dft", "PET-MAD-S 1.6.0", "dft-python", "simple-dftd3 1.7"], "r²SCAN+rVV10": {"core_hours": 2458.11}, "rev-vdW-DF2": {"core_hours": 285.83}, "optB88-vdW": {"core_hours": 303.19}, "HSE06-D3(BJ)": {"core_hours": 1.52, "card_hours": 0.19}, "ωB97M-V": {"core_hours": 2.46, "card_hours": 0.38}, "searches, and other runs": {"core_hours": 909.22, "card_hours": 0.26}}}